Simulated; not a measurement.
{"formula": "BiAlTeCl4", "space_group": "I-4", "property": "refractive index and optical absorption", "method": {"name": "r²SCAN with spin–orbit coupling, by independent particles, with the shift that would give HSE06's gap without the coupling, and without excitons, local fields or phonons", "program": "dft", "known_error": "In our tests it missed 15 measured gaps of compounds of Tl, Pb or Bi by 0.4 eV on average, mostly too low, and eight refractive indices were 4% too high."}, "notes": ["Each transition is smeared by 0.1 eV, which limits how well an onset is placed.", "The remaining notes are on the crystal's structure and ground state.", "Without spin–orbit coupling, the gap in r²SCAN+rVV10 of a compound of Pb, Bi or Po can be far wider than the real one, as it is in PbTe and Bi₂Te₃.", "With spin–orbit coupling a gap in r²SCAN+rVV10 is usually too narrow, so it needn't be nearer the real one than the gap without."], "caution": "Some of these results are doubtful; see the notes after them.", "values": {"refractive_index_at_long_wavelengths": 2.23, "electronic_permittivity": 4.98, "refractive_index_at_589_nm": 2.47, "refractive_index_at_589_nm_by_polarisation": {"across c": 2.45, "along c": 2.5}, "birefringence_at_long_wavelengths": 0.028, "birefringence_at_589_nm": 0.049, "abbe_number": null, "onset_of_direct_absorption_at_1_per_μm_eV": 2.27, "onset_above_band_gap_eV": 0.78, "onset_of_direct_absorption_at_10_per_μm_eV": 2.87, "direct_absorption_at_589_nm_per_μm": 0.024, "efficiency_of_an_ideal_solar_cell_0.5_μm_thick_by_direct_absorption_percent": 12.2}, "structure": {"cell": {"a": 12.208, "c": 11.465}, "sites": [["Bi", "8g", 0.0581, 0.1652, 0.1242], ["Al", "8g", 0.0728, 0.2997, 0.4576], ["Te", "8g", 0.0556, 0.1585, 0.8612], ["Cl", "8g", 0.0487, 0.1366, 0.3877], ["Cl", "8g", 0.0781, 0.6326, 0.5142], ["Cl", "8g", 0.112, 0.6477, 0.1848], ["Cl", "8g", 0.1845, 0.2947, 0.6028]], "relaxed_in": "r²SCAN+rVV10", "starting_structure": "a measured one from the Crystallography Open Database"}, "ground_state": {"method": "r²SCAN+rVV10", "program": "dft", "energy_above_hull_meV_per_atom": 10, "magnetic_order": "none"}, "notes_on_the_results": {"notes": ["Every transition is moved up by 0.41 eV, which without the coupling would make the least direct gap 2.86 eV, as in HSE06. The coupling narrows r²SCAN's least direct gap by 1.33 eV, to 1.12 eV, which the shift makes 1.53 eV. It narrows r²SCAN's band gap by 1.34 eV, and the same change turns the 2.83 eV in HSE06 into 1.49 eV.", "Direct absorption that is under 1 per μm, but can still matter in a thick piece, begins at the least direct gap of 1.53 eV. The absorption at 589 nm is rough: near that height above the edge, a sum on this k-mesh without the coupling can give over three times the converged absorption. The absorption that is given below without the coupling is the converged one.", "The polarisations' onsets lie close together: their spread, from where one reaches 1 per μm to where all do, is 0.01 eV.", "Up to 9 eV, the mean ε₂, smoothed, has peaks of 4.2 at 3.1 eV, 6.6 at 3.7 eV, 4.4 at 4.3 eV and 11 at 5.0 eV.", "Light of 589 nm lies above the direct gap, so the index there is the real part of a complex one, which we haven't tested and which can change fast with the wavelength. The mean index rises by 0.2647 from 656 to 486 nm, for an Abbe number of 5.5, which doesn't count, since the crystal absorbs at or near those wavelengths.", "Sunlight (AM1.5G) offers 29.2 mA/cm² above the band gap of 1.49 eV, of which a film 500 nm thick on a mirror, with no reflection at its front, absorbs 11.3. With only the radiative loss of a perfect absorber with that gap, a film's efficiency would be 12.2%.", "Without the coupling, by the same functional and shift, absorption would reach 1 per μm at 3.03 eV, which is 0.20 eV above its band gap of 2.83 eV; the spread between polarisations would be 0.22 eV; the index at 589 nm would be 2.32; the Abbe number would be 10.6; a film's efficiency would be 3.8%."]}, "run_times": {"this_property": ["r²SCAN single point, 2 runs (28 atoms): 25 s (16 k-points) and 46 s (45 k-points) on 4 vCPUs (Intel Xeon).", "r²SCAN single point with band energies, 2 runs (28 atoms, 16 k-points): 99 s (bands at 16 k-points) and 6.6 min (bands at 27 k-points) on 4 vCPUs.", "HSE06 single point with band energies (28 atoms, 16 k-points, bands at 2 k-points): 1.9 min on 32 vCPUs (AMD EPYC).", "r²SCAN+SOC single point with band energies (28 atoms, 16 k-points, with a search for the band edges over many further k-points): 5 s on one H100 GPU.", "r²SCAN+SOC single point with independent-particle optics (28 atoms, 32 k-points, 256-point k-mesh for the optics, 298 empty bands): 2.1 h on 16 vCPUs (AMD EPYC).", "r²SCAN single point with independent-particle optics, 2 runs (28 atoms, 149 empty bands): 4.1 min (3×3×3 k-mesh) and 5.6 min (32 k-points, 256-point k-mesh for the optics) on 16 vCPUs (AMD EPYC).", "Together these used 38 vCPU-hours and 5 s of an H100."]}}